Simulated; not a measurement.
{"material": "Nb₃Ga on c-BN(110)", "family": "contacts to nitride semiconductors", "design": {"semiconductor": "c-BN", "face": "(110)", "contact": "Nb3Ga"}, "name": "Nb₃Ga on c-BN(110)", "semiconductor": "c-BN", "semiconductor_face": "(110)", "contact": "Nb3Ga", "contact_structure": "relaxed from COD 1522559", "contact_space_group": "Pm-3n", "spin": "none, so any magnetic order is left out", "terminating_element": null, "segregated_element": null, "method": "Periodic cells of alternating semiconductor and contact, each with two interfaces and its own orientation of the contact, which takes the strain. The learned potential PET-MAD chose each cell's endings and arrangement. Our DFT code then relaxed all but the semiconductor's middle in r²SCAN (PAW, 480 eV). A barrier joins r²SCAN's Fermi level to the bulk's HSE06 band edges through the electrostatic potential in that middle, with spin–orbit coupling in the valence edge. It and the interface energy are means of the cell's two interfaces. The interface energy is against the bulk semiconductor and the strained contact, whose strain energy is the learned potential's, at the chemical potentials given, which are in the middle of any range that is left free, and against the pure element for any added atoms. That with no reservoir has each cell at the potentials that favour it least, of those that the two crystals allow. A relaxation has settled once its forces are under 0.12 eV/Å and the next step promises under 0.03 eV, or once they are under 0.35 eV/Å and two steps have gained under 0.03 eV.", "check_against_measurements": {"summary": "This method failed its comparison with measurements on such contacts. Against published electron barriers of 13 contacts on GaN and AlN, it was 1.16 eV off (root mean square), though studies of n-type and p-type layers differ by more than that among themselves. Within one study, the difference between two contacts was 1.00 eV off, which is worse than the 0.42 eV of predicting none. AlGaN₂, BN, most compounds and interface energies are unchecked. That comparison came before the search was made to favour stoichiometric faces, and a rerun of most of its cases was still worse than predicting none. The calculated gaps of GaN and AlN are 3.15 and 5.61 eV, against a measured 3.43 (Liu et al., MRS Proceedings) and 6.02 (Physical Review B 82, 075208, 2010). So these values are this method's, and aren't known to be a real contact's.", "properties": {}}, "notes": ["with one cell, the barrier is that of the arrangement found, and another search could give a different one", "every interface is clean and at 0 K; the search lets the outer 3 to 4 Å of each crystal mix, which for a reactive metal can take up most or all of the contact, as that may be only 11 Å thick", "the search is short and can miss the lowest arrangement, and the barriers have no image lowering or band bending", "the k-mesh is shifted to leave out the zone's centre, so states at a band's very edge aren't sampled; a negative barrier means that the Fermi level lies in the band, and its size is rough", "VASP supplied the band edges' small steps from the k-mesh to the true extrema, and the spin–orbit shift", "in choosing the cells, any more or less N than a stoichiometric face has was priced at whichever end of the semiconductor's range of chemical potentials favours it least"], "electron_barrier_eV": 2.84, "hole_barrier_eV": 2.94, "hse06_band_gap_eV": 5.78, "interface_energy_J_per_m2": 3.4, "interface_energy_with_no_reservoir_J_per_m2": 3.47, "values_are": "means over the cells", "cells_without_a_result": 0, "barrier_standard_error_eV": 0.27, "barrier_standard_error_is": "from the 0.27 eV by which such a contact's cells usually scatter", "chemical_potentials_against_the_elements_eV": {"B": -1.32, "N": -1.32, "Nb": -0.16, "Ga": -0.47}, "cells": [{"contact_face": "(110)", "contact_strains_percent": [-1.0, -1.0], "area_angstrom2": 36.9, "formula": "B60Ga6N60Nb20", "electron_barrier_eV": 2.84, "hole_barrier_eV": 2.94, "interface_energy_J_per_m2": 3.4, "k_mesh": [6, 4, 1], "largest_force_eV_per_angstrom": 0.325, "relaxation_settled": true, "thickest_mixed_layer_angstrom": 0.0, "contact_atoms": 26, "contact_atoms_over_3.6_angstrom_from_the_semiconductors": 14, "structure_from_the_learned_potential": {"lattice_angstrom": [[5.11, 0.0, 0.0], [0.0, 7.227, 0.0], [-2.567, -3.595, 31.691]], "species": ["Nb", "Nb", "Ga", "Ga", "Nb", "Nb", "Nb", "Nb", "N", "N", "N", "N", "B", "B", "B", "B", "N", "B", "B", "N", "B", "B", "N", "N", "N", "N", "B", "N", "N", "B", "B", "B", "B", "B", "N", "B", "B", "N", "N", "N", "B", "B", "B", "N", "N", "N", "N", "B", "N", "N", "N", "N", "B", "B", "B", "B", "N", "N", "N", "N", "B", "B", "B", "B", "N", "N", "N", "N", "B", "B", "B", "B", "N", "N", "N", "N", "B", "B", "B", "B", "N", "N", "N", "N", "B", "B", "B", "B", "N", "N", "N", "N", "B", "B", "B", "B", "N", "N", "N", "B", "B", "N", "B", "B", "B", "B", "B", "N", "N", "B", "N", "N", "N", "N", "B", "B", "N", "B", "B", "N", "B", "B", "B", "B", "N", "N", "N", "N", "Nb", "Nb", "Nb", "Nb", "Ga", "Ga", "Nb", "Nb", "Nb", "Nb", "Nb", "Nb", "Ga", "Ga", "Nb", "Nb", "Nb", "Nb"], "cartesian_positions_angstrom": [[3.843, 3.63, -13.73], [1.288, 5.574, -13.657], [1.29, 2.67, -12.877], [3.843, 6.481, -12.837], [3.849, 1.963, -11.602], [1.285, 0.04, -11.528], [2.561, 4.529, -11.235], [0.011, 4.532, -11.237], [5.104, 2.697, -9.622], [2.568, 2.701, -9.627], [0.029, 6.263, -9.601], [2.537, 6.264, -9.606], [1.283, 1.869, -9.583], [3.838, 5.473, -9.492], [1.284, 5.436, -9.444], [3.834, 1.891, -9.399], [1.28, 0.883, -8.342], [0.012, -0.015, -8.325], [2.551, -0.014, -8.331], [3.836, 0.866, -8.31], [5.106, 3.606, -8.28], [2.568, 3.604, -8.283], [3.835, 4.503, -8.268], [1.283, 4.471, -8.253], [5.11, 2.692, -7.029], [0.005, 6.315, -7.029], [1.279, 1.798, -7.022], [2.552, 6.32, -7.032], [2.557, 2.691, -7.034], [3.833, 5.418, -6.996], [3.835, 1.794, -6.994], [1.281, 5.411, -6.987], [2.559, -0.002, -5.749], [0.001, -0.008, -5.745], [1.276, 0.892, -5.756], [2.559, 3.604, -5.742], [5.11, 3.607, -5.74], [3.836, 0.897, -5.739], [3.833, 4.514, -5.738], [1.28, 4.508, -5.735], [1.272, 1.801, -4.474], [3.832, 1.802, -4.464], [3.834, 5.416, -4.464], [2.553, 2.698, -4.473], [-0.005, 2.702, -4.472], [5.106, 6.316, -4.471], [2.558, 6.318, -4.477], [1.278, 5.421, -4.464], [3.832, 4.517, -3.194], [3.832, 0.903, -3.194], [1.278, 4.517, -3.194], [1.278, 0.903, -3.194], [0.0, 0.0, -3.194], [0.0, 3.613, -3.194], [2.555, 0.0, -3.194], [2.555, 3.613, -3.194], [0.0, 6.323, -1.916], [0.0, 2.71, -1.916], [2.555, 6.323, -1.916], [2.555, 2.71, -1.916], [1.278, 1.807, -1.916], [1.278, 5.42, -1.916], [3.832, 1.807, -1.916], [3.832, 5.42, -1.916], [1.278, 0.903, -0.639], [1.278, 4.517, -0.639], [3.832, 0.903, -0.639], [3.832, 4.517, -0.639], [2.555, 3.613, -0.639], [2.555, 7.227, -0.639], [5.11, 3.613, -0.639], [5.11, 7.227, -0.639], [2.555, 2.71, 0.639], [2.555, 6.323, 0.639], [0.0, 2.71, 0.639], [0.0, 6.323, 0.639], [3.832, 5.42, 0.639], [3.832, 1.807, 0.639], [1.278, 5.42, 0.639], [1.278, 1.807, 0.639], [3.832, 4.517, 1.916], [3.832, 0.903, 1.916], [1.278, 4.517, 1.916], [1.278, 0.903, 1.916], [0.0, 0.0, 1.916], [0.0, 3.613, 1.916], [2.555, 0.0, 1.916], [2.555, 3.613, 1.916], [0.0, 6.323, 3.194], [0.0, 2.71, 3.194], [2.555, 6.323, 3.194], [2.555, 2.71, 3.194], [1.278, 1.807, 3.194], [1.278, 5.42, 3.194], [3.832, 1.807, 3.194], [3.832, 5.42, 3.194], [1.277, 4.512, 4.463], [3.831, 0.902, 4.473], [3.832, 4.514, 4.47], [2.556, 3.611, 4.47], [5.111, 3.612, 4.467], [1.278, 0.904, 4.486], [0.001, 0.006, 4.469], [2.555, 0.002, 4.47], [1.279, 5.419, 5.714], [3.835, 1.802, 5.722], [3.836, 5.428, 5.725], [2.558, 2.699, 5.761], [0.007, 6.328, 5.75], [1.28, 1.804, 5.757], [2.551, 6.324, 5.751], [5.11, 2.698, 5.756], [1.279, 4.483, 6.975], [3.832, 4.517, 6.992], [2.565, 3.618, 7.014], [5.102, 3.619, 7.01], [3.831, 0.881, 7.032], [2.544, 0.001, 7.051], [0.012, 0.005, 7.05], [1.28, 0.902, 7.072], [3.83, 1.9, 8.126], [1.274, 5.447, 8.163], [3.83, 5.486, 8.213], [1.275, 1.872, 8.317], [2.526, 6.274, 8.327], [0.021, 6.276, 8.326], [5.103, 2.707, 8.351], [2.556, 2.705, 8.352], [0.003, 4.546, 9.955], [2.554, 4.546, 9.958], [1.279, 0.058, 10.254], [3.829, 1.976, 10.326], [3.832, 6.502, 11.558], [1.276, 2.688, 11.601], [1.275, 5.59, 12.386], [3.832, 3.649, 12.461], [2.555, 0.983, 13.343], [0.0, 0.98, 13.344], [1.278, 3.702, 14.308], [3.832, 5.515, 14.309], [3.832, 2.789, 15.208], [1.278, 6.401, 15.207], [1.276, 1.901, 16.105], [3.833, 0.088, 16.112], [2.553, 4.596, 17.076], [0.0, 4.594, 17.076]]}, "structure_relaxed_in_r2scan": {"lattice_angstrom": [[5.11, 0.0, 0.0], [0.0, 7.227, 0.0], [-2.555, -3.595, 31.634]], "species": ["Nb", "Nb", "Ga", "Ga", "Nb", "Nb", "Nb", "Nb", "N", "N", "N", "N", "B", "B", "B", "B", "N", "B", "B", "N", "B", "B", "N", "N", "N", "N", "B", "N", "N", "B", "B", "B", "B", "B", "N", "B", "B", "N", "N", "N", "B", "B", "B", "N", "N", "N", "N", "B", "N", "N", "N", "N", "B", "B", "B", "B", "N", "N", "N", "N", "B", "B", "B", "B", "N", "N", "N", "N", "B", "B", "B", "B", "N", "N", "N", "N", "B", "B", "B", "B", "N", "N", "N", "N", "B", "B", "B", "B", "N", "N", "N", "N", "B", "B", "B", "B", "N", "N", "N", "B", "B", "N", "B", "B", "B", "B", "B", "N", "N", "B", "N", "N", "N", "N", "B", "B", "N", "B", "B", "N", "B", "B", "B", "B", "N", "N", "N", "N", "Nb", "Nb", "Nb", "Nb", "Ga", "Ga", "Nb", "Nb", "Nb", "Nb", "Nb", "Nb", "Ga", "Ga", "Nb", "Nb", "Nb", "Nb"], "cartesian_positions_angstrom": [[3.834, 3.566, -13.699], [1.279, 5.506, -13.666], [1.28, 2.619, -12.871], [3.834, 6.425, -12.815], [3.836, 1.91, -11.584], [1.278, 0.022, -11.545], [2.562, 4.512, -11.218], [-0.005, 4.512, -11.218], [5.1, 2.712, -9.619], [2.566, 2.712, -9.619], [0.026, 6.273, -9.617], [2.531, 6.274, -9.618], [1.278, 1.843, -9.642], [3.833, 5.488, -9.481], [1.279, 5.448, -9.45], [3.833, 1.916, -9.385], [1.278, 0.894, -8.339], [0.015, -0.003, -8.339], [2.541, -0.003, -8.339], [3.833, 0.873, -8.31], [5.108, 3.615, -8.305], [2.558, 3.618, -8.306], [3.834, 4.515, -8.271], [1.278, 4.49, -8.256], [5.107, 2.697, -7.026], [-0.004, 6.323, -7.028], [1.278, 1.801, -7.036], [2.556, 6.324, -7.027], [2.558, 2.697, -7.028], [3.83, 5.419, -7.004], [3.832, 1.8, -7.004], [1.276, 5.422, -7.003], [2.551, -0.0, -5.752], [0.005, 0.001, -5.753], [1.279, 0.903, -5.747], [2.553, 3.61, -5.749], [5.113, 3.608, -5.746], [3.833, 0.895, -5.745], [3.834, 4.513, -5.732], [1.278, 4.517, -5.737], [1.276, 1.809, -4.471], [3.83, 1.8, -4.469], [3.836, 5.421, -4.464], [2.558, 2.707, -4.473], [-0.006, 2.705, -4.47], [5.112, 6.324, -4.472], [2.557, 6.321, -4.472], [1.278, 5.419, -4.465], [3.832, 4.517, -3.194], [3.832, 0.903, -3.194], [1.278, 4.517, -3.194], [1.278, 0.903, -3.194], [0.0, 0.0, -3.194], [0.0, 3.613, -3.194], [2.555, 0.0, -3.194], [2.555, 3.613, -3.194], [0.0, 6.323, -1.916], [0.0, 2.71, -1.916], [2.555, 6.323, -1.916], [2.555, 2.71, -1.916], [1.278, 1.807, -1.916], [1.278, 5.42, -1.916], [3.832, 1.807, -1.916], [3.832, 5.42, -1.916], [1.278, 0.903, -0.639], [1.278, 4.517, -0.639], [3.832, 0.903, -0.639], [3.832, 4.517, -0.639], [2.555, 3.613, -0.639], [2.555, 7.227, -0.639], [5.11, 3.613, -0.639], [5.11, 7.227, -0.639], [2.555, 2.71, 0.639], [2.555, 6.323, 0.639], [0.0, 2.71, 0.639], [0.0, 6.323, 0.639], [3.832, 5.42, 0.639], [3.832, 1.807, 0.639], [1.278, 5.42, 0.639], [1.278, 1.807, 0.639], [3.832, 4.517, 1.916], [3.832, 0.903, 1.916], [1.278, 4.517, 1.916], [1.278, 0.903, 1.916], [0.0, 0.0, 1.916], [0.0, 3.613, 1.916], [2.555, 0.0, 1.916], [2.555, 3.613, 1.916], [0.0, 6.323, 3.194], [0.0, 2.71, 3.194], [2.555, 6.323, 3.194], [2.555, 2.71, 3.194], [1.278, 1.807, 3.194], [1.278, 5.42, 3.194], [3.832, 1.807, 3.194], [3.832, 5.42, 3.194], [1.278, 4.51, 4.458], [3.833, 0.893, 4.462], [3.834, 4.509, 4.46], [2.555, 3.605, 4.473], [5.112, 3.604, 4.474], [1.277, 0.897, 4.472], [0.003, -0.006, 4.477], [2.552, -0.004, 4.476], [1.278, 5.414, 5.725], [3.832, 1.795, 5.722], [3.832, 5.424, 5.725], [2.558, 2.695, 5.757], [0.003, 6.319, 5.756], [1.279, 1.794, 5.761], [2.552, 6.321, 5.754], [5.108, 2.693, 5.757], [1.277, 4.494, 6.983], [3.832, 4.527, 6.994], [2.56, 3.624, 7.03], [5.104, 3.623, 7.03], [3.832, 0.885, 7.035], [2.538, 0.009, 7.059], [0.014, 0.008, 7.059], [1.276, 0.905, 7.069], [3.832, 1.924, 8.11], [1.278, 5.456, 8.172], [3.832, 5.498, 8.205], [1.277, 1.849, 8.371], [2.529, 6.284, 8.338], [0.026, 6.284, 8.338], [5.1, 2.719, 8.344], [2.565, 2.719, 8.344], [-0.007, 4.524, 9.942], [2.561, 4.523, 9.942], [1.277, 0.032, 10.27], [3.831, 1.922, 10.309], [3.832, 6.438, 11.538], [1.277, 2.632, 11.595], [1.277, 5.52, 12.39], [3.832, 3.579, 12.423], [2.559, 0.908, 13.329], [-0.004, 0.904, 13.328], [1.277, 3.652, 14.26], [3.833, 5.46, 14.238], [3.833, 2.727, 15.163], [1.278, 6.339, 15.194], [1.279, 1.848, 16.12], [3.833, 0.04, 16.099], [2.553, 4.525, 17.03], [0.003, 4.521, 17.03]]}}], "notes_on_the_results": {"notes": ["the search could add or remove atoms at the chemical potentials given, as if from a reservoir, and the interface energy includes what that gained; had the two crystals been their only source, with pure elements left over, the same cells would give 3.47 J/m², or less if those elements reacted in turn"]}, "run_times": ["structure search with the learned potential PET-MAD (146 atoms): 792 s on 16 vCPUs (Intel Xeon).", "r²SCAN relaxation in our DFT code (146 atoms): 215 s on 16 vCPUs (Intel Xeon).", "r²SCAN single point in our DFT code (146 atoms): 387 s on 16 vCPUs (Intel Xeon)."]}